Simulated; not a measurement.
{"formula": "Li2PbCdO4", "space_group": "I-42m", "property": "Bader charges", "method": {"name": "r²SCAN, with Bader's analysis of the density", "program": "our DFT code", "known_error": "In our tests on over 100 crystals, our DFT code's and VASP's mean charges of an element differed by 0.01 e in the median, and by about 0.3 e at most, in perchlorates, where our DFT code's match a calculation with all the electrons."}, "notes": ["A Bader charge is not an oxidation state: in a salt it's usually smaller, and in an alloy it also counts how the atoms share the space.", "Our own script averages the atoms' charges, and gives any maximum of the density on a bond between two like atoms of a non-metal or metalloid to those atoms.", "The values leave out spin–orbit coupling.", "The remaining notes are on the crystal's structure and ground state.", "The gap of an oxide of Zn, Cd, In or tetravalent Sn in r²SCAN is often half the real one."], "values": {"mean_charges_e": {"Li": 0.89, "Pb": 1.93, "Cd": 1.25, "O": -1.24}, "mean_basin_volumes_Å3": {"Li": 3.0, "Pb": 16.9, "Cd": 16.2, "O": 15.4}}, "structure": {"cell": {"a": 5.165, "c": 7.551}, "sites": [["Li", "4d", 0, 0.5, 0.25], ["Pb", "2a", 0, 0, 0], ["Cd", "2b", 0, 0, 0.5], ["O", "8i", 0.2397, 0.2397, 0.1486]], "relaxed_in": "r²SCAN", "starting_structure": "a calculated one from the Alexandria database"}, "ground_state": {"method": "r²SCAN", "program": "our DFT code", "energy_above_hull_meV_per_atom": 42, "magnetic_order": "none"}, "repeats": [{"of": "Bader's analysis", "report": ["The program critic2 divided VASP's r²SCAN density of our DFT code's structure among the atoms by Bader's method.", "Bader charges, in e, as each element's mean: Li +0.89, Pb +1.91, Cd +1.24 and O −1.23."]}], "run_times": {"this_property": ["Our DFT code, r²SCAN single point with Bader charges (8 atoms, 7×7×7 k-mesh): 12 s on 4 vCPUs (Intel Xeon)."]}}